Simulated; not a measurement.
{"formula": "CdSe", "space_group": "P6_3mc", "property": "the electronic and static permittivities, Born charges and optical vibrations at Γ", "method": {"name": "the dielectric response, starting from the crystal as relaxed in r²SCAN0", "program": "our DFT code", "run_in": "r²SCAN0", "by_quantity": ["birefringence: r²SCAN0, of the electrons alone, at long wavelengths; in size", "refractive index: r²SCAN0, of the electrons alone, at long wavelengths"], "in_general": "Perturbation theory gives the electronic permittivity and, except in most magnets, the Born charges. Where it can't take the ground state's functional, another stands in. Harmonic vibrations give the ions' part. Against measurements, r²SCAN's electronic permittivity was typically 5% off (HSE06's 2%), at worst 31% high or 66% low, and the top frequency 3%. Across 120 crystals, r²SCAN's static permittivity was typically 4% off below 20, and 21% above. Our DFT code gives the electrons' response and force constants. A repeat uses VASP. Our own scripts take slopes where runs give only forces or Berry phases, impose symmetry and sum rules, find the modes, and apply Gonze and Lee's formulas.", "caveats": ["Our DFT code calculated the response to a field and the vibrations at Γ by perturbation theory in r²SCAN0, for the relaxed crystal. The field's k-mesh was a little too coarse. So the response is corrected by two thirds of the change that r²SCAN shows from that mesh to a converged one, since HSE06's electronic permittivity changed by about that share in our tests."]}, "values": {"electronic_permittivity": 5.61, "static_permittivity": 8.9, "refractive_index": 2.369, "birefringence": 0.012, "lowest_optical_vibration_at_Γ_in_cm⁻¹": 36, "highest_vibration_at_Γ_without_the_longitudinal_shift_in_cm⁻¹": 190, "highest_vibration_at_Γ_with_the_longitudinal_shift_in_cm⁻¹": 211}, "structure": {"cell": {"a": 4.326, "c": 7.044}, "sites": [["Cd", "2b", "1/3", "2/3", 0], ["Se", "2b", "1/3", "2/3", 0.3762]], "relaxed_in": "r²SCAN0", "starting_structure": "a measured one from the Crystallography Open Database"}, "notes_on_the_results": {"notes": ["Our DFT code calculated the response to a field and the vibrations at Γ by perturbation theory in r²SCAN0, for the relaxed crystal. The field's k-mesh was a little too coarse. So the response is corrected by two thirds of the change that r²SCAN shows from that mesh to a converged one, since HSE06's electronic permittivity changed by about that share in our tests. Uncorrected, its mean is 5.46.", "Electronic permittivity ε∞, with the ions held: 5.59 in the plane of a and b and 5.65 along c, with a mean of 5.61. Well below the gap and above the vibrations, the mean gives a refractive index of 2.369, and the birefringence is 0.012, with the higher index for a field along c.", "Born charges in e, as means over directions: Cd +2.22, Se −2.22. For a shift and a field along c they are +2.27 and −2.27.", "Static permittivity, with the ions free and the cell held: 8.73 in the plane of a and b and 9.22 along c, with a mean of 8.89. Of the 3.28 that the ions add to the mean, 2.09 comes from the vibration at 169 cm⁻¹ (kinetic energy 59% Se and 41% Cd) and 1.19 from that at 164 cm⁻¹ (59% Se and 41% Cd). The polar vibrations' mean frequency, weighted by what each adds and taken over inverse squares, is 167 cm⁻¹.", "Optical vibrations at Γ, without the longitudinal shift, in cm⁻¹: 36 (×2), 126, 164*, 169* (×2), 172 (×2), 190. Those marked * are infrared-active. The lowest one's kinetic energy is 66% Cd and 34% Se, and the highest one's 87% Se and 13% Cd. With the field that a long polar wave brings, the highest frequency in any direction is 211 cm⁻¹, and that vibration's kinetic energy is 59% Se and 41% Cd."]}, "run_times": {"this_calculation": ["Our DFT code, r²SCAN0 DFPT Γ-point phonons with their ground state (4 atoms, 245 k-points): 2.7 min on 32 vCPUs (Intel Xeon).", "Our DFT code, r²SCAN0 single point (4 atoms, 75 k-points): 11 s on 16 vCPUs (Intel Xeon).", "Our DFT code, r²SCAN0 DFPT permittivity and Born charges with their ground state (4 atoms, 75 k-points): 83 s on 16 vCPUs (Intel Xeon).", "Our DFT code, r²SCAN DFPT permittivity and Born charges with their ground state, 2 runs (4 atoms): 27 s (75 k-points) and 3.3 min (245 k-points, 1,568-point k-mesh for the field's response in a reduced basis, 5,808-point k-mesh for the sum of the electric susceptibility) on 4 vCPUs (AMD EPYC).", "Together these used 2.1 vCPU-hours."]}}